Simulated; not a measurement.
{"formula": "CrMoTe4", "space_group": "P1", "property": "magnetic ground state among collinear orders", "method": {"name": "r²SCAN+rVV10", "program": "dft", "known_error": "On metals of V to Ni other than oxides and halides in our tests, it told rightly whether a magnet has a net moment or is an antiferromagnet in 82 of 96, made strong magnets' net moments 14% too large on average, and gave moments to 13 of 22 that have no magnetic order. Its competing phases and elements may have used any of our builds. Put on one zero, their energies agreed within 0.13 meV per atom in nine of ten, but about one magnetic run in fifty ended in another state."}, "notes": ["The moments are spins alone, and a site's is that within a sphere whose radius is about 0.4 of its atom's shortest bond.", "A label such as Cr1 counts that element's sites, in the structure's order.", "The values with spin–orbit coupling rest on a further run, with no atom moved and the spins started along c. All the others leave it out.", "Moments that are too large can reverse the polarisation's sign, as they do in iron.", "In our tests, without rVV10, r²SCAN made most magnetic metals' net moments too large, a few by over half. A weak moment can be several times too large, and even a large one may not be real."], "caution": "Some of these results are doubtful; see the notes after them.", "values": {"magnetic_order": "ferrimagnetic", "kind_of_order_is_decided_in_this_method": true, "net_moment_μB_per_formula_unit": 0.1, "magnetisation_T": 0.008, "site_moments_μB": {"Cr1": 2.93, "Cr4": 2.85, "Cr3": -2.85, "Cr2": -2.85, "Mo3": -1.05, "Mo2": -0.68, "Mo1": 1.32, "Mo4": 0.64, "Te6": -0.07, "Te1": -0.07, "Te13": 0.07, "Te9": 0.07, "Te5": 0.09, "Te14": -0.1, "Te8": 0.07, "Te16": -0.03, "Te11": -0.05, "Te3": 0.05}, "spin_polarisation_at_fermi_level_percent": -22, "with_spin_orbit": {"sizes_of_spin_moments_μB": {"Cr": 2.88, "Mo": {"from": 0.63, "to": 1.31}}, "net_spin_moment_μB_per_formula_unit": 0.1}, "without_it_on_the_same_k_points": {"sizes_of_spin_moments_μB": {"Cr": 2.87, "Mo": {"from": 0.62, "to": 1.31}}, "net_spin_moment_μB_per_formula_unit": 0.12}}, "structure": {"cell": {"a": 7.54, "b": 9.137, "c": 9.824, "alpha": 77.99, "beta": 83.17, "gamma": 71.49}, "sites": [["Cr", "1a", 0, 0, 0], ["Cr", "1a", 0.2376, 0.7572, 0.7592], ["Cr", "1a", 0.4896, 0.495, 0.5042], ["Cr", "1a", 0.7379, 0.2539, 0.2549], ["Mo", "1a", 0.1401, 0.8368, 0.4035], ["Mo", "1a", 0.3828, 0.587, 0.1732], ["Mo", "1a", 0.6155, 0.3683, 0.9328], ["Mo", "1a", 0.9162, 0.0606, 0.6452], ["Te", "1a", 0.0597, 0.1587, 0.3928], ["Te", "1a", 0.066, 0.6914, 0.0129], ["Te", "1a", 0.1603, 0.5328, 0.3994], ["Te", "1a", 0.2134, 0.0581, 0.7641], ["Te", "1a", 0.3101, 0.4509, 0.7595], ["Te", "1a", 0.3139, 0.9095, 0.1498], ["Te", "1a", 0.4063, 0.289, 0.1514], ["Te", "1a", 0.4641, 0.79, 0.5275], ["Te", "1a", 0.5506, 0.6773, 0.9055], ["Te", "1a", 0.5753, 0.1818, 0.5075], ["Te", "1a", 0.6759, 0.0649, 0.88], ["Te", "1a", 0.7087, 0.5525, 0.2739], ["Te", "1a", 0.7909, 0.3874, 0.6619], ["Te", "1a", 0.8161, 0.9441, 0.2495], ["Te", "1a", 0.9175, 0.7748, 0.6434], ["Te", "1a", 0.9588, 0.3025, 0.0224]], "relaxed_in": "r²SCAN+rVV10", "starting_structure": "a calculated one from the Alexandria database"}, "ground_state": {"method": "r²SCAN+rVV10", "program": "dft", "energy_above_hull_meV_per_atom": 103}, "notes_on_the_results": {"notes": ["By their coarse meshes of k-points, the list's energies can be several meV off.", "The polarisation is averaged over about 0.1 eV, and is negative since it favours the minority spin.", "The crystal's relaxation began in space group Cm with 6 atoms in the primitive cell, and didn't keep that symmetry.", "Another structure of this formula, one built by analogy in space group P-6m2, lies 26 meV per atom below the crystal.", "Spins are opposed in all of the Cr2–Mo4 pairs at 3.15 Å and in all of the Cr4–Mo3 pairs at 3.27 Å.", "This is the lowest state found from 18 collinear starts. The list's distances and energies, per Cr or Mo atom, are from rougher runs with fewer k-points, on one structure from earlier in the search, far from the final one. With the two compared states relaxed and with the full k-points, this state lies 26 meV per Cr or Mo atom below the state whose large Cr spins are parallel. The order that is lowest in the list ends 6.0 meV per Cr or Mo atom above this one. The list leaves out further states, from −22 up."]}}